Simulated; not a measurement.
{"material": "amorphous Hf₇₂Si₂₈ oxide", "family": "amorphous high-κ oxides", "design": {"base": "Hf", "second": "Si", "second_percent": 28, "third": null, "third_percent": 0, "fourth": null, "fourth_percent": 0, "nitrogen": 0}, "nominal_atomic_percent": {"Hf": 24.0, "O": 66.67, "Si": 9.33}, "method": "One cell of this glass, which learned potentials quenched from the melt and DFT then relaxed. One cell's values scatter about the glass's. Springs kept the hot anions from pairing. So fast a quench leaves more disorder than a real glass has, and the composition may really crystallise or unmix. VASP then calculated the cells in r²SCAN+rVV10 at one k-point, without spin. A cell counts as relaxed if no force is over 0.15 eV/Å. A learned potential proposes how the ions follow a strain or a field, and directions in which it slides are pinned. That can leave one cell's modulus a fifth too high. The moduli are Voigt's averages, an upper bound. Neighbours are counted within 1.32 times the cation's usual distance to its three nearest anions, and their means are over the cations. The mean bond length averages each kind of bond's median. The formation energy is from the elements' crystals and molecules, whose runs had their own cutoff and k-meshes, with no correction. The electrons' responses are plain r²SCAN's. The spectrum is of independent electrons on a finer mesh, with the empty bands raised by HSE06's shift. Tauc's line is fitted where α is 30,000 to 200,000 per cm, and no gap is given where it ends well below the cells' lowest transitions. The index is at 633 nm, from ε∞ in a finite field, with that spectrum's dispersion.", "check_against_measurements": {"summary": "Against measurements on dense films and bulk glasses of oxides and oxynitrides, this method's mean error, and its root-mean-square error in a change, were: density 1% low and 5% (45 cases); Young's modulus 18% low and 21% (29 cases); index 1% high and 3% (34 cases); dielectric constant κ 3% low and 37% (76 cases); Tauc gap 13% low and 23% (31 cases, and 1 with no value). Over amorphous materials of all sorts, they were 1% high and 2% for 50 bond lengths, and 1% high and 13% for 53 coordination numbers. No formation energy or thermal conductivity was compared.", "properties": {"density": {"bar": "met", "least_change_taken_as_resolved": "12%"}, "Young's modulus": {"bar": "missed, with an error in a change of 21% (23% among films), against a bar of 11% and 64% for predicting no change", "least_change_taken_as_resolved": "26%"}, "refractive index": {"bar": "missed, with an error in a change of 4.1% among films, against a bar of 3.5% and 19% for predicting no change", "least_change_taken_as_resolved": "7%"}, "dielectric constant κ": {"bar": "missed, with an error in a change of 37% (45% among films), against a bar of 15% and 90% for predicting no change", "least_change_taken_as_resolved": "57%"}, "Tauc gap": {"bar": "missed, with an error in a change of 23%, against a bar of 9% and 39% for predicting no change", "least_change_taken_as_resolved": "26%"}, "mean bond length": {"bar": "missed, with an error in a change of 2.7% among films, against a bar of 2% and 22% for predicting no change", "least_change_taken_as_resolved": "4%"}, "mean coordination number": {"bar": "missed, with an error in a change of 13% (15% among films), against a bar of 10% and 69% for predicting no change", "least_change_taken_as_resolved": "17%"}}}, "atoms_in_the_cell": {"Hf": 24, "O": 68, "Si": 10}, "density_g_per_cm3": 7.269, "youngs_modulus_gpa": 130.554, "mean_coordination": 5.706, "mean_bond_length_angstrom": 2.018, "formation_energy_ev_per_atom": -3.474, "static_dielectric_constant": 12.852, "refractive_index": 1.917, "tauc_gap_ev": 5.681, "bulk_modulus_gpa": 100.023, "shear_modulus_gpa": 50.9, "electronic_dielectric_constant": 3.586, "hse06_gap_between_levels_at_gamma_ev": 5.672, "failures": [], "structure_from_the_learned_potential": {"cubic_cell_side_angstrom": 10.947, "positions_angstrom": {"Hf": [[0.884, 4.67, 6.028], [7.981, 4.724, 0.159], [2.095, 3.426, 9.681], [9.763, 3.12, 7.805], [0.978, 1.442, 1.308], [9.839, 6.492, 2.31], [6.377, 2.914, 5.818], [6.145, 1.639, 9.241], [1.195, 9.645, 7.239], [5.966, 6.748, 5.013], [2.657, 6.3, 3.115], [3.47, 1.354, 3.826], [10.945, 6.221, 8.612], [3.851, 5.613, 7.004], [5.802, 4.083, 2.863], [3.908, 8.965, 5.018], [7.719, 5.567, 7.933], [5.109, 5.174, 9.983], [10.805, 1.214, 4.756], [8.119, 8.112, 10.355], [0.376, 8.876, 10.481], [6.182, 7.347, 1.937], [5.033, 8.956, 8.327], [3.125, 0.172, 9.417]], "O": [[3.13, 1.782, 1.809], [7.551, 7.057, 6.292], [4.063, 9.493, 10.321], [2.081, 8.952, 5.656], [7.637, 0.895, 10.211], [5.581, 2.548, 1.634], [5.71, 5.47, 8.018], [9.411, 9.886, 10.161], [1.751, 6.033, 7.257], [1.388, 5.498, 4.383], [9.654, 1.444, 8.805], [7.895, 3.674, 1.895], [0.534, 8.134, 8.41], [3.928, 10.476, 3.745], [1.343, 1.433, 3.481], [1.234, 10.351, 9.33], [8.171, 10.108, 4.631], [2.049, 7.931, 10.911], [5.012, 2.549, 7.316], [3.818, 6.872, 4.696], [3.152, 9.902, 7.762], [5.388, 4.894, 5.625], [10.132, 7.229, 10.345], [8.023, 9.666, 7.108], [5.684, 9.727, 6.028], [7.22, 6.191, 9.84], [4.365, 7.134, 9.709], [4.189, 7.468, 1.388], [1.141, 3.452, 0.785], [9.88, 8.45, 5.882], [6.78, 8.589, 9.005], [10.697, 8.347, 1.63], [4.603, 1.39, 10.51], [5.965, 5.333, 0.962], [1.971, 8.31, 3.103], [6.526, 3.606, 9.901], [4.622, 7.569, 6.83], [1.191, 10.351, 1.441], [9.137, 4.601, 9.218], [10.694, 9.917, 3.731], [5.245, 0.053, 8.51], [10.711, 2.85, 5.921], [7.145, 1.071, 6.136], [6.928, 8.76, 0.825], [0.972, 5.96, 1.829], [6.691, 5.911, 3.397], [7.484, 3.527, 4.279], [3.019, 1.294, 5.784], [1.979, 1.526, 10.525], [2.849, 3.819, 6.285], [8.995, 7.793, 3.576], [10.078, 5.307, 6.932], [3.781, 3.775, 0.058], [10.139, 1.175, 0.445], [2.761, 1.947, 8.284], [0.081, 0.084, 6.344], [7.811, 3.639, 7.154], [1.155, 5.343, 10.144], [3.963, 4.841, 2.824], [8.183, 6.605, 1.194], [5.685, 8.25, 3.705], [9.934, 4.874, 0.805], [0.661, 3.71, 8.279], [5.049, 2.538, 4.272], [9.564, 2.129, 3.444], [3.5, 4.625, 8.753], [9.659, 4.868, 3.511], [9.002, 7.322, 8.206]], "Si": [[3.636, 8.016, 10.901], [8.624, 8.185, 6.895], [9.419, 9.072, 4.412], [0.785, 9.215, 2.539], [7.161, 10.425, 5.934], [4.247, 2.4, 0.811], [8.778, 3.535, 3.275], [9.241, 0.604, 10.162], [0.578, 4.941, 0.656], [3.424, 2.387, 6.876]]}}, "structure_relaxed_by_dft": {"cubic_cell_side_angstrom": 10.889, "positions_angstrom": {"Hf": [[0.779, 4.857, 5.909], [7.988, 4.614, 0.191], [2.089, 3.401, 9.608], [9.726, 3.095, 7.719], [0.969, 1.389, 1.174], [9.821, 6.436, 2.396], [6.233, 3.008, 5.792], [6.197, 1.598, 8.872], [0.994, 9.528, 7.197], [5.981, 6.942, 4.952], [2.713, 6.484, 3.048], [3.478, 1.295, 3.635], [10.886, 6.089, 8.652], [3.834, 5.528, 6.989], [5.73, 4.085, 2.835], [3.623, 9.019, 5.429], [7.696, 5.526, 7.908], [5.124, 5.063, 9.956], [0.168, 1.301, 4.783], [8.156, 7.987, 10.309], [0.413, 8.801, 10.443], [6.253, 7.318, 1.914], [5.047, 8.813, 8.348], [3.125, 0.204, 9.173]], "O": [[3.242, 1.501, 1.605], [7.524, 7.087, 6.341], [3.97, 9.425, 10.169], [1.732, 8.719, 5.596], [7.578, 0.819, 9.962], [5.586, 2.507, 1.6], [5.69, 5.424, 7.982], [9.402, 9.795, 10.067], [1.702, 6.005, 7.271], [1.426, 5.815, 4.394], [9.668, 1.395, 8.681], [7.939, 3.606, 1.936], [0.521, 8.025, 8.44], [3.935, 10.403, 4.052], [1.404, 1.34, 3.205], [1.292, 10.228, 9.212], [8.136, 10.112, 4.783], [2.053, 7.821, 0.036], [4.727, 2.458, 7.065], [3.955, 7.191, 4.516], [3.088, 9.882, 7.394], [5.353, 4.927, 5.582], [10.126, 7.11, 10.375], [8.088, 9.698, 7.264], [5.772, 9.464, 6.146], [7.204, 6.09, 9.835], [4.383, 7.041, 9.735], [4.216, 7.505, 1.441], [1.192, 3.396, 0.811], [9.875, 8.483, 6.005], [6.788, 8.408, 8.911], [10.543, 8.283, 1.638], [4.615, 1.464, 10.187], [5.974, 5.232, 0.978], [1.93, 8.408, 3.004], [6.513, 3.503, 9.803], [4.415, 7.49, 6.886], [1.045, 10.236, 1.257], [9.099, 4.537, 9.197], [10.623, 9.944, 3.723], [5.168, 10.857, 8.397], [10.773, 2.932, 5.916], [6.939, 1.072, 6.468], [6.925, 8.716, 0.734], [1.001, 5.926, 1.889], [6.633, 5.854, 3.428], [7.438, 3.389, 4.282], [2.502, 1.48, 5.476], [1.983, 1.484, 10.35], [2.7, 3.915, 6.147], [9.077, 7.752, 3.716], [9.91, 5.301, 6.912], [3.768, 3.73, 0.083], [10.02, 1.204, 0.377], [2.515, 1.927, 8.062], [10.883, 0.114, 6.309], [7.712, 3.565, 7.169], [1.249, 5.313, 10.164], [3.922, 4.904, 2.829], [8.18, 6.535, 1.239], [6.157, 8.32, 3.591], [9.933, 4.819, 0.854], [0.588, 3.818, 8.32], [4.934, 2.538, 4.241], [9.647, 2.089, 3.553], [3.523, 4.508, 8.688], [9.655, 4.795, 3.627], [8.986, 7.26, 8.263]], "Si": [[3.631, 7.966, 10.874], [8.589, 8.181, 6.997], [9.402, 9.102, 4.508], [0.673, 9.218, 2.492], [7.142, 10.383, 6.105], [4.32, 2.303, 0.678], [8.782, 3.445, 3.337], [9.188, 0.564, 10.023], [0.637, 4.899, 0.716], [3.132, 2.417, 6.65]]}}, "run_times": ["melt and quench on the learned potential PET-MAD-S 1.6, 6 runs (99 to 102 atoms): 7,144 to 7,754 s each on 4 vCPUs (AMD EPYC).", "r²SCAN+rVV10 relaxation in VASP, 6 runs (99 to 102 atoms): 292 to 1,944 s each on 16 vCPUs (AMD EPYC, Intel Xeon).", "r²SCAN response to a field in VASP, 4 runs (99 to 102 atoms): 719 to 2,173 s each on 16 vCPUs (AMD EPYC, Intel Xeon).", "r²SCAN+rVV10 force constants in VASP, 4 runs (99 to 102 atoms): 537 to 829 s each on 16 vCPUs (AMD EPYC, Intel Xeon).", "r²SCAN+rVV10 elastic constants in VASP, 6 runs (99 to 102 atoms): 877 to 1,887 s each on 16 vCPUs (AMD EPYC, Intel Xeon).", "HSE06 levels in VASP, 4 runs (99 to 102 atoms): 152 to 335 s each on 16 vCPUs (AMD EPYC, Intel Xeon).", "r²SCAN optical spectrum in VASP, 4 runs (99 to 102 atoms): 516 to 755 s each on 16 vCPUs (AMD EPYC, Intel Xeon).", "r²SCAN response to a field in VASP (again, by damped steps, as the Born charges had missed their sum rule) (102 atoms): 1,377 s on 16 vCPUs (Intel Xeon)."]}